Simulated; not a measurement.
{"property": "core-level binding energies and their shifts (XPS)", "surface": "bare GaN(10-10)", "species": "Hacac (acetylacetone (enol)), adsorbed whole. 1 of its O is bonded to 1 Ga of the surface; 1 of its C is bonded to 1 N of the surface; 1 of its C is bonded to 1 Ga of the surface. It donates 1 hydrogen bond.", "structure_from": "r²SCAN+rVV10 in our DFT code relaxed it, after a search with a learned potential. It's the lowest structure found in which the adsorbate stays whole, but the search also met a lower product of a reaction. In that functional it lies at -2.54 eV from the clean slab and the free adsorbate.", "series": ["Core levels after adsorption of Hacac on the bare nonpolar faces of hexagonal semiconductors, changing the compound", "Core levels after adsorption of Hacac on GaN(10-10), changing how the surface is ended"], "slab": "The slab was cut from the bulk crystal, with 4 bilayers and a bare, relaxed back. The lowest 2 are held. Here its cell has 48 Ga, 48 N, 5 C, 2 O and 8 H in all, on 0.99 nm², which makes 1.01 of the added species per nm².", "definition": "A binding energy is the energy that takes one electron out of that atom's core shell, with the other electrons relaxed and the nuclei held, as in the main line of an X-ray photoelectron spectrum (XPS). It counts from the clean face's vacuum level, with the substrate's own lines held where they are on the clean face, as spectra are aligned in practice. A measured spectrum counts from the sample's Fermi level, and so lies several eV lower, so it's the distances between the lines here, the substrate's included, that compare with one. A shift is this line less the other, so that a positive one is a higher binding energy. Its initial-state part is the change in the depth of the shell's Kohn–Sham level without a hole, and its final-state part is the rest, which is negative where the hole is better screened. Satellites, multiplets and vibrations are left out.", "method": "Plane-wave PAW DFT in VASP 6.6.1, in r²SCAN, HSE06 and PBEsol, all on that one structure, with a cutoff of 450 eV, real-space projectors, Gaussian smearing of 0.05 eV, the Γ point, and the Coulomb kernel cut off across the vacuum. The PAW files are Ga_d, N_GW, C, O and H. Each energy is the difference of two self-consistent total energies, with and without the hole (ΔSCF). The hole is spherical and has no spin, and the rest of the core is frozen. The runs have no spin. The electron leaves the slab. Our own classical correction turns the thin slab, with a hole in every cell, into a thick solid with one hole. It treats the hole as a charge in a layered dielectric (after Komsa and Pasquarello, Phys. Rev. Lett. 110, 095505, 2013), whose permittivity is the slab's own answer to a field in r²SCAN. With a hole the bands' fillings are held, with few or no empty bands, so VASP's warnings of too few bands and of their order are expected. The energy is minimised until a step gains under 3 meV, or for at most 16 steps (twice, if those still gain over 30), in PBEsol from the ground state's orbitals, and then in each other functional from the last one's. That aims at the state which grows out of the ground state, though where the hole pulls an empty level down, electrons can drift into it. Charges are Bader's, from critic2, and count the hole's own. They're only a rough guide to a shift, since a hole makes its atom's basin swell, and the border between two atoms of one element moves easily. So a species' gain of Bader electrons overstates what the hole draws from the slab, most of all where its atom is bonded to the surface. A bond here is a distance within about 0.4 Å of the sum of two covalent radii.", "scale": "The calculation gives only differences, so each functional is made to match one measured line of each element, which no shift depends on: O 1s at 539.9 eV in H2O gas (as given by Ozaki et al., 2016); C 1s at 290.84 eV in CH4 gas (as given by Wang and Chong, 2025); Ga 2p3/2 at 1116.4 eV from the Fermi level in gallium (as given by the X-Ray Data Booklet), with HSE06 made to match r²SCAN on GaMe3 gas instead; N 1s at 405.52 eV in NH3 gas (as given by Jana and Herbert, 2023). ", "known_errors": "Our lab check was on OH, water and small molecules on oxides, half of them on TiO₂. r²SCAN missed 14 measured shifts between two lines of one element in one sample by 0.30 eV on average, or 11% of their mean size (HSE06 by 0.31 eV and PBEsol by 0.29 eV), and by 1.1 at most, and had the right sign in 14 of the 14 of 0.2 eV or more. It missed 4 distances between lines of unlike elements by 0.34 eV on average, or 0.16% (HSE06 by 0.26 eV and PBEsol by 0.53 eV), and by 0.5 at most. That met our own marks. It had no case like this one, with such a species on this sort of substrate, so these values' errors may be larger. The scale of Ga is set in a metallic crystal, and carries over to other materials less well. On such scales r²SCAN's binding energies of gases were off from measurements by -0.1 to +0.1 eV for Sn, -1.2 to -0.3 eV for Ti, -1.1 to -0.3 eV for Cr, +0.3 to +0.4 eV for Fe and +0.2 to +0.9 eV for Co (at most 0.3%), and no other element was tested. A distance between such a line and another element's has that error too, and shifts between like compounds should be surer. On the molecules by which we chose the PAW files, r²SCAN's shifts differed on average from those of all-electron PySCF, whose whole core relaxes, by 0.03 eV for O (2%; 8 molecules; 0.05 eV in the final-state part alone), 0.05 eV for C (1%; 10 molecules; 0.03 eV in the final-state part alone), 0.04 eV for Ga (2%; 4 molecules; 0.29 eV in the final-state part alone) and 0.04 eV for N (1%; 8 molecules; 0.02 eV in the final-state part alone). In tests on a few insulators and semiconductors, a line moved by 0.03 eV on average and 0.16 at most with the holes twice as far apart, at the same coverage (21 holes, in PBEsol); by 0.03 eV on average and 0.10 at most with a thicker slab (9 holes, in PBEsol); by 0.01 eV on average and 0.08 at most with a finer k-mesh (15 holes, in PBEsol); by 0.03 eV on average and 0.13 at most with a cutoff of 600 eV and exact projectors (9 holes, in r²SCAN). Between our thin slabs of one compound, the distance of the substrate's own lines from each other varies by up to about 0.4 eV (0.7 in SrTiO₃). No shift of a surface species from a free molecule was checked against measurements, and such a one also has the error of the face's vacuum level. The lines are for this coverage, and include the field of the species in the other cells. In three PBEsol tests outside metals, a quarter of the coverage moved a line by 0.14 to 0.37 eV, or 14 to 27% of the species' change to the vacuum level. A line also depends on its structure: bonds 0.02 Å shorter moved one molecule's Hf 4f by 0.22 eV.", "substrate": {"about": "Its own lines are of a hole on one atom near the clean slab's middle, which is only 5 Å under its outermost atoms, moved by their initial-state shifts to the mean of that element's atoms there.", "binding_energy_eV": {"Ga 2p3/2": {"r²SCAN": 1121.56, "HSE06": 1121.52, "PBEsol": 1121.49}, "N 1s": {"r²SCAN": 401.79, "HSE06": 401.79, "PBEsol": 402.08}}, "electronic_permittivity_in_the_slab's_middle_in_r²SCAN": 5.9, "change_of_the_vacuum_level_from_the_clean_face's_in_r²SCAN_eV": -0.38}, "lines": [{"line": "O 1s", "atom": "O1", "which_is": "O in Hacac, bonded to C, and to Ga of the surface", "atoms_like_it_with_itself": 1, "bond_lengths_ang": {"C": [1.28], "surface Ga": [1.94]}, "height_over_the_clean_face's_outermost_heavy_atom_ang": 1.8, "binding_energy_eV": {"r²SCAN": 536.75, "HSE06": 536.68, "PBEsol": 536.81}, "shifts": [{"from": "free Hacac's O bonded to C", "eV": {"r²SCAN": -0.46, "HSE06": -0.5, "PBEsol": -0.52}, "initial-state_part_in_r²SCAN_eV": 1.05, "final-state_part_in_r²SCAN_eV": -1.51}], "in_r²SCAN": {"bader_charge_without_and_with_the_hole_e": [-1.24, -0.73], "species'_gain_of_bader_electrons_with_the_hole": 0.29, "correction_for_the_hole's_images_already_included_eV": 3.42}}, {"line": "C 1s", "atom": "C2", "which_is": "C in Hacac, bonded to O and 2 C, and to N of the surface", "atoms_like_it_with_itself": 1, "bond_lengths_ang": {"O": [1.39], "C": [1.52, 1.58], "surface N": [1.55]}, "height_over_the_clean_face's_outermost_heavy_atom_ang": 1.6, "binding_energy_eV": {"r²SCAN": 292.23, "HSE06": 292.31, "PBEsol": 292.28}, "shifts": [{"from": "free Hacac's C bonded to O and 2 C (the one at 292.87 eV in r²SCAN, 1.31, 1.38 and 1.49 Å from its heavy neighbours)", "eV": {"r²SCAN": -0.64, "HSE06": -0.7, "PBEsol": -0.59}, "initial-state_part_in_r²SCAN_eV": 0.92, "final-state_part_in_r²SCAN_eV": -1.56}], "in_r²SCAN": {"bader_charge_without_and_with_the_hole_e": [0.88, -0.18], "species'_gain_of_bader_electrons_with_the_hole": 0.61, "correction_for_the_hole's_images_already_included_eV": 3.42}}, {"line": "C 1s", "atom": "C3", "which_is": "C in Hacac, bonded to H and 2 C, and to Ga of the surface", "atoms_like_it_with_itself": 1, "bond_lengths_ang": {"H": [1.09], "C": [1.42, 1.58], "surface Ga": [2.08]}, "height_over_the_clean_face's_outermost_heavy_atom_ang": 1.9, "binding_energy_eV": {"r²SCAN": 289.23, "HSE06": 289.25, "PBEsol": 289.37}, "shifts": [{"from": "free Hacac's C bonded to H and 2 C", "eV": {"r²SCAN": -0.91, "HSE06": -0.91, "PBEsol": -0.87}, "initial-state_part_in_r²SCAN_eV": 0.88, "final-state_part_in_r²SCAN_eV": -1.79}], "in_r²SCAN": {"bader_charge_without_and_with_the_hole_e": [-0.28, -1.21], "species'_gain_of_bader_electrons_with_the_hole": 0.37, "correction_for_the_hole's_images_already_included_eV": 3.46}}, {"line": "O 1s", "atom": "O4", "which_is": "O in Hacac, bonded to H and C", "atoms_like_it_with_itself": 1, "bond_lengths_ang": {"H": [1.01], "C": [1.39]}, "hydrogen_bonds": ["donated to N, 1.71 Å from the H"], "height_over_the_clean_face's_outermost_heavy_atom_ang": 1.9, "binding_energy_eV": {"r²SCAN": 536.55, "HSE06": 536.49, "PBEsol": 536.61}, "shifts": [{"from": "free Hacac's O bonded to H and C", "eV": {"r²SCAN": -2.14, "HSE06": -2.18, "PBEsol": -2.11}, "initial-state_part_in_r²SCAN_eV": -0.67, "final-state_part_in_r²SCAN_eV": -1.47}], "in_r²SCAN": {"bader_charge_without_and_with_the_hole_e": [-1.24, -0.74], "species'_gain_of_bader_electrons_with_the_hole": 0.32, "correction_for_the_hole's_images_already_included_eV": 3.42}}, {"line": "C 1s", "atom": "C5", "which_is": "C in Hacac, bonded to O and 2 C", "atoms_like_it_with_itself": 1, "bond_lengths_ang": {"O": [1.28], "C": [1.42, 1.5]}, "height_over_the_clean_face's_outermost_heavy_atom_ang": 2.2, "rerun": "So r²SCAN and HSE06 were run again from r²SCAN's own ground state, which stops sooner, with less of that transfer, and those are the values here. Where a transfer is real, the first value may be the better one. PBEsol's correction for the images takes the new dipole too. At first r²SCAN gave 291.68 eV.", "doubt": "Its energy was slow to settle, probably as electrons drifted into a level that the hole pulls down. So every functional's value may include some or all of that transfer, and a measured line may be split, or lie higher. ", "binding_energy_eV": {"r²SCAN": 291.87, "HSE06": 292.12, "PBEsol": 291.78}, "shifts": [{"from": "free Hacac's C bonded to O and 2 C (the one at 292.87 eV in r²SCAN, 1.25, 1.43 and 1.50 Å from its heavy neighbours)", "eV": {"r²SCAN": -0.99, "HSE06": -0.96, "PBEsol": -1.06}, "initial-state_part_in_r²SCAN_eV": 1.01, "final-state_part_in_r²SCAN_eV": -2.0}], "in_r²SCAN": {"bader_charge_without_and_with_the_hole_e": [0.79, -0.34], "species'_gain_of_bader_electrons_with_the_hole": 0.38, "correction_for_the_hole's_images_already_included_eV": 3.4}}, {"line": "C 1s", "atom": "C6", "which_is": "C in Hacac, bonded to 3 H and C", "atoms_like_it_with_itself": 2, "bond_lengths_ang": {"H": [1.09, 1.09, 1.1], "C": [1.52]}, "height_over_the_clean_face's_outermost_heavy_atom_ang": 2.3, "binding_energy_eV": {"r²SCAN": 289.55, "HSE06": 289.55, "PBEsol": 289.54}, "shifts": [{"from": "free Hacac's C bonded to 3 H and C (the one at 291.21 eV in r²SCAN, 1.49 Å from its heavy neighbour)", "eV": {"HSE06": -1.69, "PBEsol": -1.65}, "initial-state_part_in_r²SCAN_eV": -0.09, "final-state_part_in_r²SCAN_eV": -1.57}], "in_r²SCAN": {"bader_charge_without_and_with_the_hole_e": [-0.02, -1.12], "species'_gain_of_bader_electrons_with_the_hole": 0.24, "range_of_the_like_atoms'_initial-state_shifts_from_this_one_eV": [0.0, 0.16], "correction_for_the_hole's_images_already_included_eV": 3.55}}, {"line": "Ga 2p3/2", "atom": "Ga7", "which_is": "surface Ga bonded to 3 N, and to O of the species", "atoms_like_it_with_itself": 1, "bond_lengths_ang": {"N": [1.86, 1.94, 1.95], "species O": [1.94]}, "height_over_the_clean_face's_outermost_heavy_atom_ang": 0.0, "binding_energy_eV": {"r²SCAN": 1121.85, "HSE06": 1121.84, "PBEsol": 1121.76}, "shifts": [{"from": "the substrate's own line", "eV": {"r²SCAN": 0.29, "HSE06": 0.32, "PBEsol": 0.27}, "initial-state_part_in_r²SCAN_eV": 0.02, "final-state_part_in_r²SCAN_eV": 0.27}], "in_r²SCAN": {"bader_charge_without_and_with_the_hole_e": [1.68, 2.02], "correction_for_the_hole's_images_already_included_eV": 3.16}}, {"line": "N 1s", "atom": "N8", "which_is": "surface N bonded to 3 Ga, and to C of the species", "atoms_like_it_with_itself": 1, "bond_lengths_ang": {"Ga": [1.95, 1.96, 1.97], "species C": [1.55]}, "height_over_the_clean_face's_outermost_heavy_atom_ang": 0.0, "binding_energy_eV": {"r²SCAN": 402.21, "HSE06": 402.24, "PBEsol": 402.47}, "shifts": [{"from": "the substrate's own line", "eV": {"r²SCAN": 0.42, "HSE06": 0.45, "PBEsol": 0.39}, "initial-state_part_in_r²SCAN_eV": 0.11, "final-state_part_in_r²SCAN_eV": 0.31}], "in_r²SCAN": {"bader_charge_without_and_with_the_hole_e": [-1.4, -1.24], "correction_for_the_hole's_images_already_included_eV": 3.22}}, {"line": "Ga 2p3/2", "atom": "Ga9", "which_is": "surface Ga bonded to 3 N, and to C of the species", "atoms_like_it_with_itself": 1, "bond_lengths_ang": {"N": [1.9, 1.9, 1.97], "species C": [2.08]}, "height_over_the_clean_face's_outermost_heavy_atom_ang": -0.1, "binding_energy_eV": {"r²SCAN": 1122.03, "HSE06": 1122.01, "PBEsol": 1121.93}, "shifts": [{"from": "the substrate's own line", "eV": {"r²SCAN": 0.46, "HSE06": 0.49, "PBEsol": 0.43}, "initial-state_part_in_r²SCAN_eV": 0.49, "final-state_part_in_r²SCAN_eV": -0.03}], "in_r²SCAN": {"bader_charge_without_and_with_the_hole_e": [1.54, 1.8], "correction_for_the_hole's_images_already_included_eV": 3.22}}], "agreement_of_the_functionals": {"shifts_whose_sign_they_agree_on": 9, "shifts_whose_sign_they_disagree_on": 0, "their_mean_span": "0.07 eV, or 7% of the shifts' mean size"}, "clean_face's_top_atoms'_binding_energies_in_r²SCAN_eV": ["N bonded to 3 Ga, 0.0 Å deep: 400.98", "Ga bonded to 3 N, 0.3 Å deep: 1122.21", "Ga bonded to 4 N, 0.8 Å deep: 1121.22", "N bonded to 4 Ga, 0.9 Å deep: 402.21"], "structure": {"about": "In Å, with z along the outward normal. The atoms with lines are numbered, and the rest of the species and the slab's nearest atoms follow.", "cell_ang": [[10.845, 0.0, 0.0], [-4.937, 9.095, 0.0], [0.0, 0.0, 24.0]], "atoms": ["O1 0.00 0.00 0.00", "C2 -3.09 0.80 -0.22", "C3 -2.34 -0.54 0.15", "O4 -2.41 1.96 0.14", "C5 -0.96 -0.72 0.44", "C6 -4.40 0.84 0.54", "Ga7 0.23 0.61 -1.82", "N8 -3.32 0.72 -1.75", "Ga9 -2.42 -1.02 -1.87", "C -0.54 -1.89 1.27", "H -1.35 -2.58 1.48", "H -0.13 -1.51 2.21", "H 0.27 -2.41 0.75", "H -2.97 -1.20 0.74", "H -4.94 1.75 0.26", "H -5.04 -0.01 0.31", "H -4.20 0.89 1.61", "H -1.57 2.08 -0.41", "N -0.62 2.26 -1.82", "N -0.74 -0.80 -2.73", "N -3.54 -2.33 -2.68", "Ga -2.26 2.06 -2.70", "N 2.01 0.70 -2.62", "Ga -5.08 0.52 -2.58", "N -6.17 -0.79 -1.77", "N -8.97 -2.33 -1.78", "Ga -10.91 -5.37 -2.05", "Ga 0.50 3.54 -2.59", "Ga -10.66 -2.49 -2.61", "Ga -1.06 -0.23 -4.55", "Ga -3.84 -1.73 -4.55", "Ga -13.47 -4.04 -2.59", "N -11.91 -6.87 -2.65", "N -11.77 -3.80 -1.79", "Ga 1.71 1.28 -4.52", "N -9.14 -5.36 -2.70", "N -4.77 -0.02 -4.47", "N -2.01 1.48 -4.54", "Ga -5.33 -2.38 -2.06", "Ga 3.04 2.17 -2.03", "Ga -7.88 -0.99 -2.55", "Ga -8.12 -3.90 -2.05"]}, "run_times": ["the ground state of a slab in VASP, in PBEsol and then r²SCAN and then HSE06, with its answer to a field (111 atoms): 1,812 s on 16 vCPUs (Intel Xeon).", "a core hole of a slab in VASP, in PBEsol and then r²SCAN and then HSE06, 9 runs (111 atoms): 1,020 to 1,613 s each on 16 vCPUs (AMD EPYC, Intel Xeon).", "a core hole of a slab in VASP, in r²SCAN and then HSE06 (111 atoms): 1,185 s on 16 vCPUs (Intel Xeon)."]}